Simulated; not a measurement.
{"formula": "Zn3As2O6", "space_group": "P2_1/c", "property": "orbital make-up of the electronic states", "method": {"name": "r²SCAN, with Löwdin's projections of the states", "program": "our DFT code", "known_error": "In our tests on 61 crystals, our DFT code and VASP agreed within 0.05 eV on a centre and 1 point on a share nine times in ten, but another choice of orbitals often changes a share by 10 to 60% of itself, and typically moves a centre by 0.1 eV, or by 0.3 for an early metal's d and 0.7 for a metal's p."}, "notes": ["Our DFT code projects the states on free atoms' orbitals, made orthogonal by Löwdin's method, and our own script averages over energy, so counts and shares are approximate.", "A shell's centre is the mean energy of the middle 80% of its filled states, over all its element's atoms, and its marks are the means around their 10% and 90% points. Its count includes its share of the bonds, so a formally empty shell has one too.", "What a shell has below the lowest energy that is counted, as in the 2s bands of N, O and F, is left out, so its count can be short.", "In our tests against measurement (in arXiv:1505.05245 and arXiv:2007.11150), r²SCAN put the d states of Zn and Cd 1.6 to 3.2 eV too high.", "Energies are from the valence-band top, and states are counted down to −12 eV, or −17 for Zn 3d and As 4s. A shell may have gaps between its marks, so its centre is a mean and needn't be a level. Weight in a distant band can pull a mark far out, and the centre too.", "The shares of the highest filled and the lowest empty state are means over any states that are degenerate with them. Those within 0.3 eV can differ, since a flatter band nearby can outweigh that state.", "The remaining notes are on the crystal's structure and ground state.", "The gap in r²SCAN is typically 20 to 30% too narrow, by our tests."], "caution": "Some of these results are doubtful; see the notes after them.", "structure": {"cell": {"a": 8.292, "b": 5.185, "c": 15.912, "beta": 97.62}, "sites": [["Zn", "4e", 0.0116, 0.0388, 0.3107], ["Zn", "4e", 0.1098, 0.1182, 0.0683], ["Zn", "4e", 0.3694, 0.1368, 0.241], ["As", "4e", 0.2407, 0.5301, 0.37], ["As", "4e", 0.3314, 0.6236, 0.1077], ["O", "4e", 0.0852, 0.6797, 0.2983], ["O", "4e", 0.1136, 0.0179, 0.9494], ["O", "4e", 0.1377, 0.0263, 0.6064], ["O", "4e", 0.2213, 0.2163, 0.3241], ["O", "4e", 0.2751, 0.5687, 0.6449], ["O", "4e", 0.4254, 0.4921, 0.2054]], "relaxed_in": "r²SCAN", "starting_structure": "a measured one from the Crystallography Open Database"}, "values": {"filled_shells": {"Zn 3d": {"electrons_per_atom": 9.9, "centre_eV": -4.61, "lower_mark_eV": -5.9, "upper_mark_eV": -2.5}, "As 4s": {"electrons_per_atom": 1.3, "centre_eV": -6.64, "lower_mark_eV": -9.6, "upper_mark_eV": -0.3}, "As 4p": {"electrons_per_atom": 1.7, "centre_eV": -3.62, "lower_mark_eV": -6.2, "upper_mark_eV": -0.3}, "O 2p": {"electrons_per_atom": 5.2, "centre_eV": -3.22, "lower_mark_eV": -6.8, "upper_mark_eV": -0.8}}, "shares_within_0.3_eV_of_the_valence_band_top_percent": {"O 2p": 59, "As 4p": 16, "As 4s": 14, "Zn 3d": 7, "the rest": 4}, "shares_within_0.3_eV_of_the_conduction_band_bottom_percent": {"As 4p": 41, "O 2p": 15, "the rest": 44}, "shares_of_the_highest_filled_state_percent": {"O 2p": 57, "As 4p": 18, "As 4s": 14, "Zn 3d": 7, "the rest": 5}, "shares_of_the_lowest_empty_state_percent": {"As 4p": 27, "O 2p": 10, "the rest": 63}}, "ground_state": {"method": "r²SCAN", "program": "our DFT code", "energy_above_hull_meV_per_atom": 0, "magnetic_order": "none"}, "notes_on_the_results": {"notes": ["The rest of the states lies in shells that aren't named, such as most elements' outer s, or in no orbital, as between the atoms. At the conduction-band bottom it is so large that the named shells are a poor description. Most metals' empty p shells aren't projected on, so their neighbours' counts and shares take in part of that weight."]}, "run_times": {"this_property": ["Our DFT code, r²SCAN single point with density of states (44 atoms, 45 k-points, 308-point k-mesh for the density of states): 2.4 min on 16 vCPUs (AMD EPYC)."]}}